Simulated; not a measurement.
{"formula": "CaSiO3", "space_group": "C2/c", "property": "point defect", "of": {"defect": "Cl on O's site", "site": ["O", "8f", 0.2293, 0.3989, 0.3876]}, "method": {"name": "HSE06 supercell at one k-point, with the atoms held where r²SCAN left them after a search in PBEsol, and corrected for its size", "program": "VASP 6.6.1, with our DFT code for the band gap and the permittivities, and pydefect 0.10.1 for the correction", "known_error": "Twenty donors' levels were 0.13 eV from measured ones on average, but the eight deeper than 0.1 eV were 0.3 off and the worst 1.2."}, "notes": ["The remaining notes are on the crystal's structure and ground state.", "A real form can lie above another if it is made at high pressure or temperature. DFT can also misrank two forms, as r²SCAN puts rutile above anatase, and hcp Co above bcc.", "The gap in r²SCAN is typically 20 to 30% too narrow, by our tests."], "caution": "Some of these results are doubtful; see the notes after them.", "structure": {"cell": {"a": 11.806, "b": 6.846, "c": 10.513, "beta": 111.26}, "sites": [["Ca", "4c", 0.25, 0.25, 0], ["Ca", "8f", 0.0869, 0.2407, 0.499], ["Si", "4e", 0, 0.8407, 0.25], ["Si", "8f", 0.1281, 0.4528, 0.2447], ["O", "4e", 0, 0.3581, 0.25], ["O", "8f", 0.0499, 0.0558, 0.8948], ["O", "8f", 0.1116, 0.3061, 0.7477], ["O", "8f", 0.1277, 0.4043, 0.096], ["O", "8f", 0.2293, 0.3989, 0.3876]], "relaxed_in": "r²SCAN", "starting_structure": "a measured one from the Crystallography Open Database"}, "values": {"host_band_gap_eV": 6.54, "stable_charges": [1, -1], "transition_levels": [{"charges": "+1/-1", "above_valence_band_eV": 4.69, "below_conduction_band_eV": 1.85}]}, "ground_state": {"method": "r²SCAN", "program": "our DFT code", "energy_above_hull_meV_per_atom": 17, "magnetic_order": "none"}, "notes_on_the_results": {"notes": ["Charges from +1 to −1 were calculated, in a supercell of 90 atoms whose images lie 10.5 Å apart. There, at one mean-value k-point, away from Γ, VASP relaxed 13 defect structures with PBEsol, and then, with r²SCAN, the best at each charge that the defect held. A relaxation stops, often at its first step in the second functional, once it is predicted to gain under 4 meV more in the first or 8 meV in the second, and that gain is counted. One that runs out of steps may have up to 50 meV left. The size correction (after Kumagai and Oba) uses a static permittivity of 7.6 to 10.4 by axis. Of three sites it is on the one that is lowest at a charge of +1, by 0.03 and 1.60 eV in PBEsol. Its other charges were started only there, and on another site its levels may differ. Of the five sites that O has, only three were calculated.", "VASP then ran HSE06 on three of the defect's structures and on the perfect cell, with the atoms held. Those are the states that were stable in r²SCAN or might become so, and the hybrid hasn't tested any other charge. The valence-band top is the perfect cell's highest level, moved by r²SCAN's step from its k-point to the true top, and the gap of 6.5 eV is HSE06's by our DFT code.", "As the Fermi level rises through the gap, the defect's charge goes from +1 to −1. (+1/−1) lies 4.69 eV above the valence-band top and 1.85 eV below the conduction-band bottom. It takes more than one electron at once (negative U), and there the charge 0 lies 0.55 eV higher.", "Counting from the valence-band top, the study from r²SCAN's energies, in the same gap, has (+1/−1) at 4.65 eV.", "At a charge of +1, it has 1 Si at 2.05 Å and 3 Ca at 2.58 to 2.91 Å, where O had 1 Si at 1.59 Å and 3 Ca at 2.27 to 2.65 Å. At a charge of −1, it has 3 Ca at 2.63 to 2.75 Å, 6 O at 2.79 to 3.04 Å and 3 Si at 2.97 to 3.14 Å, where O had 1 Si at 1.59 Å, 3 Ca at 2.27 to 2.65 Å and 2 O at 2.98 to 3.02 Å (of which 1 Si is now 3.58 Å away), and lies 2.2 Å off the site, and 3 O atoms have moved 0.7 to 0.8 Å away from the defect's site.", "At a charge of −1 it has moved so far that it is really an interstitial beside a vacancy. Only the nearest neighbours are listed, so longer bonds may be left out.", "HSE06 often makes so wide a gap too narrow, by a few tenths of an eV or, in the widest, by over 2 eV, so levels may lie further from one edge or both than is given, and one just inside the true gap may be missed.", "The remaining notes are on the crystal's structure and ground state.", "The crystal lies 17 meV per atom above another structure of this formula, a measured one (COD 9005777) in space group P-1."]}, "run_times": {"this_property": ["Our DFT code, r²SCAN single point (30 atoms, 24 k-points): 11 s on 4 vCPUs (AMD EPYC).", "Our DFT code, HSE06 single point with band energies (30 atoms, 15 k-points, bands at 1 k-point): 64 s on 16 vCPUs (AMD EPYC).", "Our DFT code, r²SCAN single point with band energies (30 atoms, 63 k-points, bands at 4 k-points): 11 s on 16 vCPUs (AMD EPYC).", "Our DFT code, r²SCAN DFPT Γ-point phonons, permittivity and Born charges with their ground state (30 atoms, 24 k-points, further k-points of its own for the field's response): 6 s on one H100 GPU.", "pydefect, finite-size charge corrections, 15 runs: 2 to 3 s each on 4 vCPUs (AMD EPYC), summing to 34 s.", "Its runs, timed or not, include those on the perfect crystal, and the semilocal search for the defect's structures."]}}